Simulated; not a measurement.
{"subject": "A step of wet etching: the Si–Si bond of Si(SiH₃)F₂–SiH₃, attacked in water by Cl₂, as an oxidant, with 3 further water molecules", "context": "The cluster is a free molecule that stands for one site of silicon, with no lattice to hold it. The etchant is met in HCl with an oxidant. Clusters and etchants are crossed systematically, so this needn't be a workable etch, and one step's rate isn't a film's etch rate.", "cluster_smiles": "F[Si:1](F)([SiH3])[SiH3:2]", "etchant_smiles": "[Cl:3][Cl:4]", "numbered_atoms": "1 is the centre, 2 leaves it, and 3 or an atom like it attacks, and parts from 4. Protons on N, O, S and halogens are free to move, so the names are of the starting forms.", "total_charge": 0, "method": {"search": "A learned potential (OrbMol-v2), with a correction for the solvent that we fitted to DFT, searched at random for the complexes, intermediates and saddles, with protons passing directly or by way of the other molecules. It kept only paths on which the named etchant breaks the named bond, though a water may bind the centre too, and which leave the cluster's other bonds whole. So an attack by another of the molecules, on another bond or on a capping group may be faster. Most of that search ran on a quicker network that we taught to copy the potential, which then refined the lowest. All structures are closed shells, so no path by way of radicals, or of the solid's own electrons and holes, was searched.", "structures_and_vibrations": "B3LYP-D4 in PySCF, in a C-PCM continuum of water with SMD's radii (but at least 2 Å for metals), then converged the lowest candidates, followed each saddle downhill to both its ends by relaxations in short steps, and gave the vibrations, by differences of its forces. Its basis is def2-SVP on H to F, and def2-TZVP on heavier atoms without the main groups' f functions, with diffuse functions on N, chalcogens and halogens. Every structure, vibration and energy here is from DFT or beyond. ", "energies": "Final energies are single points by PySCF, in the def2-TZVPD basis with density fitting, in SMD's continuum of water at 25 °C, with SMD18's radii for Br and I and at least 2 Å for each metal. Elements past Kr have def2's scalar-relativistic core potentials, and there is no other relativity, no spin–orbit coupling and no counterpoise correction. The second continuum is C-PCM, with 1.2 times the van der Waals radii (1.32 Å for H, and at least 2.4 Å for metals) and no surface tensions. The values in a vacuum are on the same structures. There most ions with two or more negative charges don't bind their last electrons, which only the basis holds in. CCSD(T) is a composite estimate of its basis limit in a vacuum, with ωB97M-V's solvation energy added: Hartree–Fock in quadruple zeta, MP2's correlation extrapolated from triple and quadruple zeta (both by PySCF), and Psi4's DLPNO-CCSD(T) less its local MP2 in triple zeta, with its normal cut-offs, but for a tight one on pairs and looser ones on triples. The bases are jun-cc-pV(n+d)Z for H, B to F and Al to Cl, cc-pwCVnZ for the d block, and aug-cc-pwCVnZ less its highest diffuse shell for the heavier p block, with core potentials from Cu on. The d block's outer cores and the heavier p block's d shells are correlated, and other cores are frozen. On 14 small reactions of ours, the local approximation was 0.014 eV (0.6% of their mean size) from canonical CCSD(T) on average, and at most 0.04 eV (3%), and bound every complex a little too weakly.", "charges_and_bond_orders": "Charges, Wiberg's bond orders (both in intrinsic atomic orbitals) and frontier levels are ωB97M-V's in SMD. Atoms are numbered by their lines in that point's own structure, and angles are in degrees.", "free_energies": "A free energy adds to each method's energy the zero-point and thermal terms of a rigid rotor and harmonic oscillator, with Grimme's free-rotor entropy for soft modes, at 1 mol/L. Each state is the lowest arrangement that was found for it, with no symmetry number or entropy of conformers, so values are for one bond. Changes of conformer and of hydrogen bonds, the moves of protons away from an intermediate's centre or within the reactants' and products' complexes, and a metal's uptake of water are all taken to be fast.", "barriers_and_rates": "The barrier is the largest rise in free energy along the path, from the separate reactants, their complex, or any intermediate that is reached before that rise's top. B3LYP-D4, with estimated thermal terms, judges which minima off the path are so reached. But where such a minimum seemed deep enough to raise the barrier, and its way in lay within about 30 kJ/mol of that top, ωB97M-V at 25 °C settles it for all methods. Every method's barrier is along the path that is lowest by ωB97M-V, which needn't be its own lowest. Rates are Eyring's, with no tunnelling or recrossing. The continuum is that of pure water at 25 °C at every temperature, which is a rough stand-in for a hot or concentrated bath, and its own entropy is counted in the energy. Bringing molecules together costs a gas's entropy here, so a barrier from the separate reactants probably grows too fast with temperature, by roughly 15 kJ/mol in 100 K, and these rates give no reliable activation energy."}, "known_errors": "These calculations missed their check against measurements, in every method. On 31 measured rates of molecules in water, ωB97M-V's barriers are 13 kJ/mol (17%) off on average, which is over a hundredfold in rate. It orders 49 of 53 clearly different pairs of molecules' rates rightly, but its differences are about as far off as the measured ones are large. Against 19 etch rates of Si, Ge and their compounds, each taken as one site's barrier, it's 27 kJ/mol (30%) off, and orders only 16 of 21 clear pairs rightly, so it doesn't predict selectivities. Its 22 activation energies are 30 kJ/mol (51%) too low on average. No molecule tested an oxidation, fluoride's attack on Si, or any bond of Si or Ge but Si–O, and nothing tested HfO₂, ZrO₂, a low-k film or any III–V compound but AlN. For Si–Si and Si–H bonds, ωB97M-V's barriers are 4 kJ/mol (5%) off on average against five etch rates of silicon, in baths with no oxidant. The products' complex is the lowest oxidised form that was found, which may lie further steps beyond the last saddle. In our own tests, three new searches in place of the one, with an earlier and less thorough way of following them up, moved 102 barriers by 4 kJ/mol (6%) on average, 13 of them by over 10, and by at most 26. Converging and vibrating the structures again in a triple-zeta basis on every atom moved 21 smaller cases' barriers by 1.2 kJ/mol (1.4%) on average, and by at most 4. The forces leave out the grid's response. Adding it, on a finer grid, moved 34 structures' free energies by 0.3 kJ/mol on average (0.4% of a typical barrier), and by at most 3.", "separate_reactants": {"about": "The zero of every level is the cluster alone at 1 mol/L, and the etchant together with its waters at 1 mol/L, each in the continuum.", "cluster": {"centre": "Si2", "centre's_charge": 1.17, "centre's_neighbours": [{"atoms": "Si2–Si5", "group": "SiH₃, which leaves", "length_ang": 2.356, "bond_order": 0.94, "charge": 0.35}, {"atoms": "Si2–F1", "group": "F", "length_ang": 1.63, "bond_order": 0.62, "charge": -0.58, "hydrogen_bonds_accepted": 0, "angle_from_the_leaving_atom": 108}, {"atoms": "Si2–F3", "group": "F", "length_ang": 1.63, "bond_order": 0.62, "charge": -0.58, "hydrogen_bonds_accepted": 0, "angle_from_the_leaving_atom": 108}, {"atoms": "Si2–Si4", "group": "SiH₃", "length_ang": 2.356, "bond_order": 0.94, "charge": 0.35, "angle_from_the_leaving_atom": 120}], "highest_filled_eV": -9.652, "lowest_empty_eV": 0.825}, "etchant_with_its_waters": {"molecules": "Cl₂ + 3 H₂O", "highest_filled_eV": -10.722, "imaginary_modes_counted_as_real_per_cm": ["30i"]}}, "mechanism": "oxidation in several steps", "lowest_path_found": [{"point": "the reactants' complex", "molecules": "Si₃H₆F₂ + Cl₂ + 3 H₂O", "free_energy_at_25_C_kJ_per_mol": {"ωB97M-V": 25.5, "PBE0-D3(BJ)": 30.2, "r²SCAN-D4": 29.4, "LC-ωPBE-D3(BJ)": 27.5, "CCSD(T)": 30.7, "ωB97M-V in C-PCM": 27.6}, "energy_without_thermal_terms_by_ωB97M-V_kJ_per_mol": -34.7, "centre": "Si2", "centre's_charge": 1.14, "centre's_neighbours": [{"atoms": "Si2–Si5", "group": "SiH₃, which leaves", "length_ang": 2.351, "bond_order": 0.94, "charge": 0.36}, {"atoms": "Si2–F1", "group": "F", "length_ang": 1.638, "bond_order": 0.6, "charge": -0.57, "hydrogen_bonds_accepted": 1, "angle_from_the_leaving_atom": 111}, {"atoms": "Si2–F3", "group": "F", "length_ang": 1.646, "bond_order": 0.59, "charge": -0.6, "hydrogen_bonds_accepted": 0, "angle_from_the_leaving_atom": 106}, {"atoms": "Si2–Si4", "group": "SiH₃", "length_ang": 2.357, "bond_order": 0.94, "charge": 0.36, "angle_from_the_leaving_atom": 123}]}, {"point": "saddle 1", "what": "Between the two ends of its descents, Si2–O9 forms and H19 moves from O9 to O10.", "unstable_mode_per_cm": "55i", "that_mode_mostly_changes": ["Si2–O9", "O10–H19"], "free_energy_at_25_C_kJ_per_mol": {"ωB97M-V": 59.0, "PBE0-D3(BJ)": 64.8, "r²SCAN-D4": 65.2, "LC-ωPBE-D3(BJ)": 57.2, "CCSD(T)": 68.6, "ωB97M-V in C-PCM": 64.7}, "energy_without_thermal_terms_by_ωB97M-V_kJ_per_mol": -3.2, "centre": "Si2", "centre's_charge": 1.18, "centre's_neighbours": [{"atoms": "Si2–Si5", "group": "SiH₃, which leaves", "length_ang": 2.378, "bond_order": 0.9, "charge": 0.29}, {"atoms": "Si2–F1", "group": "F", "length_ang": 1.69, "bond_order": 0.53, "charge": -0.6, "hydrogen_bonds_accepted": 1, "angle_from_the_leaving_atom": 91}, {"atoms": "Si2–F3", "group": "F", "length_ang": 1.679, "bond_order": 0.55, "charge": -0.61, "hydrogen_bonds_accepted": 0, "angle_from_the_leaving_atom": 92}, {"atoms": "Si2–Si4", "group": "SiH₃", "length_ang": 2.354, "bond_order": 0.92, "charge": 0.32, "angle_from_the_leaving_atom": 110}, {"atoms": "Si2–O9", "group": "OH₂", "length_ang": 1.956, "bond_order": 0.38, "charge": -0.69, "hydrogen_bonds_accepted": 0, "angle_from_the_leaving_atom": 156}], "other_changing_bonds": [{"atoms": "O9–H19", "length_ang": 1.037, "bond_order": 0.63}, {"atoms": "O10–H19", "length_ang": 1.504, "bond_order": 0.2}]}, {"point": "intermediate 1", "what": "an adduct", "molecules": "Si₃H₇OF₂⁻ + Cl₂ + H₃O⁺ + H₂O", "free_energy_at_25_C_kJ_per_mol": {"ωB97M-V": 37.1, "PBE0-D3(BJ)": 41.8, "r²SCAN-D4": 40.2, "LC-ωPBE-D3(BJ)": 32.4, "CCSD(T)": 52.7, "ωB97M-V in C-PCM": 50.2}, "energy_without_thermal_terms_by_ωB97M-V_kJ_per_mol": -29.3, "centre": "Si2", "centre's_charge": 1.16, "centre's_neighbours": [{"atoms": "Si2–Si5", "group": "SiH₃, which leaves", "length_ang": 2.356, "bond_order": 0.92, "charge": 0.31}, {"atoms": "Si2–F1", "group": "F", "length_ang": 1.756, "bond_order": 0.45, "charge": -0.66, "hydrogen_bonds_accepted": 0, "angle_from_the_leaving_atom": 90}, {"atoms": "Si2–F3", "group": "F", "length_ang": 1.799, "bond_order": 0.4, "charge": -0.63, "hydrogen_bonds_accepted": 1, "angle_from_the_leaving_atom": 92}, {"atoms": "Si2–Si4", "group": "SiH₃", "length_ang": 2.356, "bond_order": 0.92, "charge": 0.31, "angle_from_the_leaving_atom": 124}, {"atoms": "Si2–O8", "group": "OH", "length_ang": 1.72, "bond_order": 0.64, "charge": -0.82, "hydrogen_bonds_accepted": 1, "angle_from_the_leaving_atom": 117}]}, {"point": "saddle 2", "what": "Between the two ends of its descents, Si5–Cl6 forms, Si2–Si5 breaks and Cl6–Cl7 breaks.", "unstable_mode_per_cm": "99i", "that_mode_mostly_changes": ["Si5–Cl6"], "free_energy_at_25_C_kJ_per_mol": {"ωB97M-V": 64.7, "PBE0-D3(BJ)": 59.2, "r²SCAN-D4": 50.2, "LC-ωPBE-D3(BJ)": 64.8, "CCSD(T)": 81.1, "ωB97M-V in C-PCM": 77.6}, "energy_without_thermal_terms_by_ωB97M-V_kJ_per_mol": -4.6, "centre": "Si2", "centre's_charge": 1.19, "centre's_neighbours": [{"atoms": "Si2–Si5", "group": "SiH₃, which leaves", "length_ang": 2.435, "bond_order": 0.83, "charge": 0.26}, {"atoms": "Si2–F1", "group": "F", "length_ang": 1.738, "bond_order": 0.46, "charge": -0.66, "hydrogen_bonds_accepted": 0, "angle_from_the_leaving_atom": 88}, {"atoms": "Si2–F3", "group": "F", "length_ang": 1.763, "bond_order": 0.42, "charge": -0.63, "hydrogen_bonds_accepted": 1, "angle_from_the_leaving_atom": 87}, {"atoms": "Si2–Si4", "group": "SiH₃", "length_ang": 2.352, "bond_order": 0.92, "charge": 0.32, "angle_from_the_leaving_atom": 138}, {"atoms": "Si2–O10", "group": "OH", "length_ang": 1.717, "bond_order": 0.63, "charge": -0.83, "hydrogen_bonds_accepted": 1, "angle_from_the_leaving_atom": 108}], "other_changing_bonds": [{"atoms": "Si5–Cl6", "length_ang": 2.972, "bond_order": 0.09}, {"atoms": "Cl6–Cl7", "length_ang": 2.095, "bond_order": 0.91}]}, {"point": "the products' complex", "molecules": "Si₃H₆OF₂ + 2 Cl⁻ + 2 H₃O⁺", "free_energy_at_25_C_kJ_per_mol": {"ωB97M-V": -401.7, "PBE0-D3(BJ)": -381.8, "r²SCAN-D4": -394.9, "LC-ωPBE-D3(BJ)": -400.1, "CCSD(T)": -391.3, "ωB97M-V in C-PCM": -390.5}, "energy_without_thermal_terms_by_ωB97M-V_kJ_per_mol": -477.2, "centre": "Si2", "centre's_charge": 1.62, "centre's_neighbours": [{"atoms": "Si2–Si5", "group": "SiH₃(O), which leaves", "length_ang": 3.189, "bond_order": 0, "charge": 1.03}, {"atoms": "Si2–F1", "group": "F", "length_ang": 1.62, "bond_order": 0.62, "charge": -0.59, "hydrogen_bonds_accepted": 0}, {"atoms": "Si2–F3", "group": "F", "length_ang": 1.613, "bond_order": 0.62, "charge": -0.58, "hydrogen_bonds_accepted": 0}, {"atoms": "Si2–Si4", "group": "SiH₃", "length_ang": 2.337, "bond_order": 0.92, "charge": 0.33}, {"atoms": "Si2–O10", "group": "O(Si)", "length_ang": 1.606, "bond_order": 0.78, "charge": -1.01, "hydrogen_bonds_accepted": 0}]}], "barrier": {"at_25_C_kJ_per_mol": {"ωB97M-V": 64.7, "PBE0-D3(BJ)": 64.8, "r²SCAN-D4": 65.2, "LC-ωPBE-D3(BJ)": 64.8, "CCSD(T)": 81.1, "ωB97M-V in C-PCM": 77.6}, "range_over_the_methods_kJ_per_mol": 16.4, "that_range_as_percent_of_ωB97M-V's_barrier": 25, "by_ωB97M-V_it_runs": "from the separate reactants to saddle 2", "its_parts_by_ωB97M-V_kJ_per_mol": {"energy_in_a_vacuum": 30.9, "the_continuum": -35.5, "zero_point_energy": 8.6, "thermal_enthalpy": -5.7, "minus_T_times_entropy": 66.3}, "the_same_rise_by_the_structures'_B3LYP-D4_kJ_per_mol": 69.8}, "rates": [{"celsius": 25, "barrier_by_ωB97M-V_kJ_per_mol": 64.7, "log10_of_the_rate_per_second_with_1_mol_per_L_of_etchant": {"ωB97M-V": 1.5, "PBE0-D3(BJ)": 1.4, "r²SCAN-D4": 1.4, "LC-ωPBE-D3(BJ)": 1.4, "CCSD(T)": -1.4, "ωB97M-V in C-PCM": -0.8}, "log10_of_the_dilute_rate_constant_from_the_separate_reactants_by_ωB97M-V_L_per_mol_s": 1.5}, {"celsius": 80, "barrier_by_ωB97M-V_kJ_per_mol": 76.9, "log10_of_the_rate_per_second_with_1_mol_per_L_of_etchant": {"ωB97M-V": 1.5, "PBE0-D3(BJ)": 1.6, "r²SCAN-D4": 1.6, "LC-ωPBE-D3(BJ)": 1.5, "CCSD(T)": -0.9, "ωB97M-V in C-PCM": -0.4}}], "another_path": {"mechanism": "oxidation in one step", "points": ["the reactants' complex", {"point": "saddle 3", "what": "Between the two ends of its descents, Si2–O8 forms, Si5–Cl7 forms, Si2–Si5 breaks, Cl6–Cl7 breaks, H17 moves from O8 to O10 and H19 moves from O10 to O9.", "unstable_mode_per_cm": "182i", "that_mode_mostly_changes": ["Si5–Cl7", "Cl6–Cl7"], "free_energy_at_25_C_kJ_per_mol": {"ωB97M-V": 70.2, "PBE0-D3(BJ)": 58.4, "r²SCAN-D4": 48.5, "LC-ωPBE-D3(BJ)": 76.1, "CCSD(T)": 81.6, "ωB97M-V in C-PCM": 76.8}, "energy_without_thermal_terms_by_ωB97M-V_kJ_per_mol": 4.2, "centre": "Si2", "centre's_charge": 1.18, "centre's_neighbours": [{"atoms": "Si2–Si5", "group": "SiH₃(Cl), which leaves", "length_ang": 2.466, "bond_order": 0.77, "charge": 0.33}, {"atoms": "Si2–F1", "group": "F", "length_ang": 1.641, "bond_order": 0.59, "charge": -0.6, "hydrogen_bonds_accepted": 0, "angle_from_the_leaving_atom": 104}, {"atoms": "Si2–F3", "group": "F", "length_ang": 1.683, "bond_order": 0.52, "charge": -0.62, "hydrogen_bonds_accepted": 0, "angle_from_the_leaving_atom": 91}, {"atoms": "Si2–Si4", "group": "SiH₃", "length_ang": 2.341, "bond_order": 0.93, "charge": 0.36, "angle_from_the_leaving_atom": 141}, {"atoms": "Si2–O8", "group": "OH₂", "length_ang": 2.046, "bond_order": 0.3, "charge": -0.73, "hydrogen_bonds_accepted": 0, "angle_from_the_leaving_atom": 84}], "other_changing_bonds": [{"atoms": "Si5–Cl7", "length_ang": 2.8, "bond_order": 0.15}, {"atoms": "Cl6–Cl7", "length_ang": 2.148, "bond_order": 0.8}, {"atoms": "O8–H17", "length_ang": 1.024, "bond_order": 0.66}, {"atoms": "O10–H17", "length_ang": 1.549, "bond_order": 0.18}]}, "the products' complex"], "barrier_at_25_C_kJ_per_mol": {"ωB97M-V": 70.2, "PBE0-D3(BJ)": 58.4, "r²SCAN-D4": 48.5, "LC-ωPBE-D3(BJ)": 76.1, "CCSD(T)": 81.6, "ωB97M-V in C-PCM": 76.8}}, "net_reaction": {"about": "That bond's reaction with the neutral reagent, between separate molecules in the continuum with no explicit water, each at 1 mol/L but for water, which is pure. The path's own products may differ from these, as by taking up water. Against eight measured equilibria, ωB97M-V's net reactions are 28 kJ/mol (109%) too favourable for the four in which HF replaces a borate's OH, and 6 (47%) off on average for the rest.", "smiles": "ClCl + F[Si](F)([SiH3])[SiH3] >> F[Si](F)([SiH3])Cl + [SiH3]Cl", "free_energy_at_25_C_kJ_per_mol": {"ωB97M-V": -387.3, "PBE0-D3(BJ)": -370.2, "r²SCAN-D4": -383.3, "LC-ωPBE-D3(BJ)": -382.2, "CCSD(T)": -385.8, "ωB97M-V in C-PCM": -385.2}, "energy_without_thermal_terms_by_ωB97M-V_kJ_per_mol": -388.9}, "other_saddles_or_held_points": {"about": "These are the structures' own B3LYP-D4 energies, with no thermal terms, above the reactants' complex. None is on the paths above.", "list": [{"between": ["the products' complex", "an adduct"], "is_a_saddle": true, "energy_kJ_per_mol": 31.9, "changing_bonds_ang": ["Si–Si 2.45", "Si–Cl 2.85", "Cl–Cl 2.13"]}]}, "starts_in_the_search": 8356, "series": ["Si–SiH₃, with F or SiH₃ on the centre, in which what changes is the number of SiH₃ groups on the centre", "Si(SiH₃)–SiH₃, with H or F on the centre, in which what changes is the number of F groups on the centre", "Si(SiH₃)–SiH₃, with OH or F on the centre, in which what changes is the number of F groups on the centre", "MF₂ with two M′H₃ groups, one of which leaves, in which what changes is the elements M and M′", "Si(SiH₃)F₂–SiH₃ with each etchant"], "structures_ang": {"the separate cluster": ["F 0.910 0.989 1.767", "Si 0.670 0.075 0.439", "F 2.112 -0.649 0.212", "Si 0.292 1.518 -1.384", "Si -0.909 -1.588 0.980", "H 1.452 2.432 -1.536", "H -0.944 2.298 -1.127", "H 0.124 0.700 -2.611", "H -2.196 -0.929 1.316", "H -0.420 -2.374 2.141", "H -1.090 -2.474 -0.197"], "the reactants' complex": ["F -0.967 -0.560 -1.235", "Si 0.633 -0.429 -1.561", "F 0.596 -0.682 -3.186", "Si 1.832 -2.287 -0.745", "Si 1.365 1.787 -1.275", "Cl -1.784 -3.604 2.679", "Cl -0.745 -1.951 1.985", "O -1.285 1.862 1.905", "O -3.030 1.017 -0.030", "O 0.496 0.025 1.105", "H 2.855 -2.642 -1.764", "H 2.511 -1.981 0.535", "H 0.911 -3.438 -0.569", "H 1.727 2.374 -2.593", "H 0.289 2.605 -0.663", "H 2.565 1.797 -0.403", "H -3.745 0.460 0.312", "H -1.012 2.766 1.688", "H -2.431 0.402 -0.490", "H 1.306 0.093 1.635", "H -0.105 0.751 1.431", "H -1.981 1.635 1.240"], "saddle 1": ["F 0.128 -0.340 0.972", "Si -0.477 -0.955 -0.480", "F 0.104 -1.769 -1.830", "Si -2.437 0.224 -1.035", "Si -1.043 -3.002 0.589", "Cl 3.251 -0.236 -0.365", "Cl 5.119 -0.748 0.281", "O 1.052 1.959 2.297", "O 0.717 0.421 -1.193", "O 0.729 2.785 -0.263", "H -3.646 -0.535 -0.616", "H -2.456 1.548 -0.355", "H -2.515 0.453 -2.504", "H -1.850 -3.889 -0.298", "H -1.842 -2.776 1.828", "H 0.167 -3.779 0.992", "H 0.819 1.053 2.020", "H 1.977 1.903 2.586", "H 0.694 1.392 -0.829", "H 0.787 0.455 -2.162", "H 0.862 2.628 0.708", "H -0.140 3.208 -0.343"], "intermediate 1": ["F 1.072 2.605 -0.199", "Si 0.071 1.171 -0.041", "F -0.879 -0.353 0.063", "Si -1.483 2.102 -1.547", "Si -0.014 1.465 2.295", "Cl -1.254 -1.702 -2.124", "Cl -1.551 -2.744 -3.858", "O 1.360 0.219 -0.669", "O 1.950 -2.115 0.005", "O -0.128 -2.592 1.335", "H -2.783 1.380 -1.622", "H -1.782 3.516 -1.183", "H -0.911 2.128 -2.925", "H -0.628 0.327 3.035", "H -0.803 2.685 2.631", "H 1.355 1.673 2.849", "H 2.154 0.740 -0.868", "H 1.986 -2.695 -0.777", "H 1.718 -1.137 -0.318", "H 1.135 -2.412 0.593", "H -0.576 -1.770 1.033", "H -0.008 -2.491 2.293"], "saddle 2": ["F -2.218 1.126 -0.380", "Si -0.881 0.035 -0.181", "F 0.575 -0.939 0.017", "Si -2.163 -1.848 -0.767", "Si 0.527 1.693 -1.276", "Cl -0.564 -0.186 -3.304", "Cl -0.986 -1.118 -5.133", "O 1.178 0.544 2.973", "O 2.851 -0.374 1.342", "O -0.847 0.352 1.506", "H -1.354 -2.932 -1.386", "H -3.275 -1.516 -1.698", "H -2.783 -2.415 0.467", "H -0.122 2.685 -2.170", "H 0.887 2.419 -0.019", "H 1.805 1.243 -1.883", "H 1.957 0.188 2.366", "H 1.095 -0.050 3.740", "H 2.166 -0.630 0.684", "H 3.389 0.310 0.911", "H 0.307 0.453 2.391", "H -1.547 0.957 1.801"], "the products' complex": ["F 0.199 3.399 0.035", "Si -0.165 1.822 -0.032", "F 1.171 1.146 0.567", "Si -2.036 1.415 1.308", "Si -0.809 0.657 -2.930", "Cl -0.923 -1.604 -0.134", "Cl 3.302 -1.868 1.691", "O 1.942 -1.666 -0.917", "O 0.461 -1.704 2.480", "O -0.266 1.470 -1.596", "H -3.136 0.870 0.482", "H -2.459 2.713 1.896", "H -1.672 0.483 2.400", "H -2.209 0.225 -2.724", "H 0.068 -0.505 -3.189", "H -0.737 1.602 -4.068", "H 2.177 -0.827 -1.360", "H 2.467 -1.718 -0.027", "H 1.469 -1.737 2.256", "H 0.282 -0.874 2.966", "H -0.066 -1.666 1.597", "H 0.940 -1.636 -0.698"], "saddle 3": ["F 1.434 1.527 2.483", "Si 0.588 0.339 1.731", "F 0.537 -0.647 3.093", "Si -1.690 0.844 1.542", "Si 2.318 -1.093 0.714", "Cl -1.881 -3.134 -0.677", "Cl -0.285 -1.955 0.143", "O 0.883 1.505 0.076", "O -2.144 -0.075 -2.713", "O 0.449 0.705 -2.331", "H -1.927 2.173 2.170", "H -2.113 0.915 0.123", "H -2.513 -0.171 2.247", "H 2.491 -1.066 -0.754", "H 2.497 -2.453 1.268", "H 3.361 -0.210 1.318", "H 0.703 1.179 -0.878", "H 1.673 2.072 0.055", "H -0.481 0.390 -2.467", "H -2.662 0.261 -1.963", "H -2.249 -1.039 -2.664", "H 1.010 -0.065 -2.515"]}, "run_times": ["search by a learned potential (OrbMol-v2) plus a model of solvation, 3 runs (11 to 22 atoms): 17 to 975 s each on 16 vCPUs (AMD EPYC, Intel Xeon).", "convergence of saddles, with the descents to their ends, by B3LYP-D4 in C-PCM water, in PySCF, 6 runs (22 atoms): 142 to 1,278 s each on 8 vCPUs (AMD EPYC, Intel Xeon).", "relaxation of the lowest candidates by B3LYP-D4 in C-PCM water, in PySCF, 4 runs (22 atoms): 30 to 729 s each on 8 vCPUs (AMD EPYC, Intel Xeon).", "vibrations by B3LYP-D4 in C-PCM water, in PySCF, 6 runs (22 atoms): 557 to 803 s each on 16 vCPUs (AMD EPYC, Intel Xeon).", "def2-TZVPD single points in PySCF, in four functionals in SMD water, and in ωB97M-V also in C-PCM and a vacuum, 11 runs (2 to 22 atoms): 25 to 1,004 s each on 4 vCPUs (AMD EPYC, Intel Xeon).", "relaxation of the lowest candidates by B3LYP-D4 in C-PCM water, in PySCF, 5 runs (2 to 11 atoms): 12 to 129 s each on 4 vCPUs (AMD EPYC).", "vibrations by B3LYP-D4 in C-PCM water, in PySCF, 5 runs (2 to 11 atoms): 7 to 152 s each on 4 vCPUs (AMD EPYC).", "search by a learned potential (OrbMol-v2) plus a model of solvation, 3 runs (2 to 8 atoms): 12 to 25 s each on 4 vCPUs (AMD EPYC)."]}